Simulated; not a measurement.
{"formula": "C15H14O2", "space_group": "P-1", "property": "relaxed structure and formation energy", "method": {"name": "r²SCAN+rVV10", "program": "dft", "known_error": "On molecular and organic crystals with hydrogen in our tests, none with a Hubbard U, it put 14 formation energies 0.1 eV per atom below their measured enthalpies, and made volumes 5% too small, on average. Its competing phases and elements may have used any of our builds. Put on one zero, their energies agreed within 0.13 meV per atom in nine of ten, but about one magnetic run in fifty ended in another state."}, "notes": ["The hull is built from a list of measured and predicted phases of these elements, in the same method. Most of those were relaxed by a learned potential and then loosely by DFT, which in a few left the potential's cell as it was.", "The formation energy leaves out zero-point energy, which matters with so much hydrogen.", "The cohesive energy is relative to free atoms, and not to free molecules.", "An organic compound can lie far above the hull and still keep, since its bonds change only over high barriers.", "The groups are judged by their atoms' distances, and leave out bonds to metals.", "A label such as C1 counts that element's sites, in the structure's order.", "The formation energy is relative to graphite, H₂ molecules and O₂ molecules.", "Our list of phases has no other structure of this formula, so none was compared.", "In a crystal of molecules, the gap in r²SCAN+rVV10 was typically 35 to 45% narrower than by G₀W₀ in our tests."], "structure": {"cell": {"a": 7.17, "b": 7.167, "c": 10.8, "alpha": 88.21, "beta": 88.1, "gamma": 82.3}, "sites": [["C", "2i", 0.0645, 0.0978, 0.1924], ["C", "2i", 0.0592, 0.1954, 0.0783], ["C", "2i", 0.0891, 0.8845, 0.7252], ["C", "2i", 0.1085, 0.693, 0.9532], ["C", "2i", 0.0876, 0.6137, 0.3008], ["C", "2i", 0.2293, 0.179, -0.0069], ["C", "2i", 0.2558, 0.7713, 0.7573], ["C", "2i", 0.2647, 0.6789, 0.8732], ["C", "2i", 0.2559, 0.6736, 0.3592], ["C", "2i", 0.2617, 0.6927, 0.4859], ["C", "2i", 0.4211, 0.7408, 0.5435], ["C", "2i", 0.4285, 0.7569, 0.6773], ["C", "2i", 0.4144, 0.7106, 0.2873], ["C", "2i", 0.4174, 0.2335, 0.531], ["C", "2i", 0.4255, 0.2432, 0.6597], ["H", "2i", -0.0218, 0.5942, 0.3706], ["H", "2i", 0.0274, 0.7198, 0.2331], ["H", "2i", 0.0813, 0.9622, 0.6372], ["H", "2i", 0.1158, 0.6152, 0.041], ["H", "2i", 0.1251, 0.4815, 0.2523], ["H", "2i", 0.1408, 0.6654, 0.5431], ["H", "2i", 0.193, 0.0097, 0.218], ["H", "2i", 0.2201, 0.2951, 0.9248], ["H", "2i", 0.2434, 0.0474, 0.9428], ["H", "2i", 0.279, 0.2101, 0.3902], ["H", "2i", 0.3035, 0.2172, 0.7161], ["H", "2i", 0.3567, 0.1784, 0.046], ["H", "2i", 0.3952, 0.5939, 0.8986], ["H", "2i", 0.4121, 0.7006, 0.1871], ["O", "2i", 0.2569, 0.199, 0.4818], ["O", "2i", 0.4181, 0.2404, 0.2721]], "relaxed_in": "r²SCAN+rVV10", "before_relaxation": {"source": "a measured one from the Crystallography Open Database", "space_group": "P-1", "cell": {"a": 7.427, "b": 7.484, "c": 10.94, "alpha": 88.16, "beta": 86.64, "gamma": 82.77}, "sites": [["C", "2i", 0.0639, 0.0938, 0.2059], ["C", "2i", 0.0658, 0.1847, 0.0931], ["C", "2i", 0.0881, 0.8893, 0.7148], ["C", "2i", 0.0925, 0.7092, 0.9383], ["C", "2i", 0.1047, 0.6009, 0.302], ["C", "2i", 0.2336, 0.1691, 0.0088], ["C", "2i", 0.2459, 0.7822, 0.7471], ["C", "2i", 0.2466, 0.6945, 0.8609], ["C", "2i", 0.2656, 0.6622, 0.3576], ["C", "2i", 0.2675, 0.6885, 0.4812], ["C", "2i", 0.4177, 0.741, 0.5359], ["C", "2i", 0.418, 0.7666, 0.669], ["C", "2i", 0.4218, 0.6951, 0.2862], ["C", "2i", 0.425, 0.2365, 0.5384], ["C", "2i", 0.4276, 0.2563, 0.6634], ["H", "2i", 0.0135, 0.5822, 0.3654], ["H", "2i", 0.0557, 0.6912, 0.2445], ["H", "2i", 0.0852, 0.9499, 0.6392], ["H", "2i", 0.0948, 0.6467, 0.0132], ["H", "2i", 0.1419, 0.4902, 0.2605], ["H", "2i", 0.1647, 0.6708, 0.5306], ["H", "2i", 0.1676, 0.0199, 0.2284], ["H", "2i", 0.2339, 0.2766, 0.9585], ["H", "2i", 0.235, 0.0671, 0.9576], ["H", "2i", 0.2844, 0.1866, 0.4183], ["H", "2i", 0.3263, 0.2364, 0.7137], ["H", "2i", 0.3394, 0.1538, 0.0563], ["H", "2i", 0.3519, 0.6252, 0.8851], ["H", "2i", 0.4231, 0.6836, 0.2018], ["O", "2i", 0.2702, 0.195, 0.4929], ["O", "2i", 0.4381, 0.2244, 0.2814]]}}, "values": {"formation_energy_eV_per_atom": -0.158, "energy_above_hull_meV_per_atom": 152, "cohesive_energy_eV_per_atom": 5.13, "band_gap_eV": 2.54, "gap_is_direct": true, "least_direct_gap_eV": 2.54, "density_g_per_cm3": 1.37, "volume_Å3_per_atom": 8.86, "magnetic_order": "none", "covalent_groups_of_non_metals_per_formula_unit": {"C15H14O2": 1}, "dimensions_of_bonding": 0, "is_polar": false, "nearest_neighbours_Å": {"H–O": 1.0, "C–H": 1.08, "C–O": 1.25, "C–C": 1.38}, "neighbours": {"C1, C3, C4, C8, C10, C13 and C15": "1 H at 1.08 to 1.09 Å and 2 C at 1.38 to 1.41 Å (C–C–C 120 to 122°)", "C2, C7, C9 and C11": "3 C at 1.38 to 1.50 Å", "C5 and C6": "3 H at 1.09 Å and 1 C at 1.50 Å", "C12 and C14": "1 O at 1.25 to 1.34 Å and 2 C at 1.40 to 1.48 Å", "H1, H2, H3, H4, H5, H6, H7, H8, H9, H11, H12, H13 and H14": "1 C at 1.08 to 1.09 Å", "H10": "1 O at 1.00 Å, facing 1 O at 1.62 Å (O–H···O 150°)", "O1": "1 H at 1.00 Å and 1 C at 1.34 Å", "O2": "1 C at 1.25 Å"}, "lowest_mixture_of_other_formulas": [{"formula": "CH4", "space_group": "I-43m", "share_of_atoms": 0.403, "formation_energy_eV_per_atom": -0.258, "structure_is_from": "the Materials Project"}, {"formula": "C", "share_of_atoms": 0.403}, {"formula": "H2O", "space_group": "R-3", "share_of_atoms": 0.194, "formation_energy_eV_per_atom": -1.067, "structure_is_from": "the Materials Project"}], "energy_above_that_mixture_meV_per_atom": 152}, "measured": ["Measured at 295 K: a = 7.427 Å, b = 7.484 Å, c = 10.940 Å, α = 88.16°, β = 86.64° and γ = 82.77° (Naveen et al., Acta Crystallographica E, 2006; COD 2208984). The relaxed volume is 8.7% smaller. In the measured cell, the relaxed fractional coordinates put every atom but H within 0.23 Å of its measured place, and every H within 0.41 Å. A measured place of H is often rough, above all where it was found with X-rays, which hardly see H and put it too near the atom that it is bonded to."], "notes_on_the_results": {"notes": ["DFT reaches this structure both by itself and after a learned potential has taken the relaxation's first steps. No distortion of lower symmetry was looked for, except any that an order of spins or orbitals brings, so the crystal may be unstable against one.", "Its volume ends 9% smaller than in the measured structure from which it began. The calculation leaves out thermal and zero-point expansion.", "The strongest bonds, judged by their lengths, form separate C₁₅H₁₄O₂ groups, and the shortest contact between those is H–H at 2.27 Å. Between atoms other than H it is C–O at 3.02 Å.", "No moments survive from a start with parallel spins.", "The band gap is direct, at the zone-boundary point k = (0, 0.5, 0.5). The valence bands are as high at the zone-boundary point k = (0.5, 0.5, 0.5), to within 0.01 eV. Here k is in the reciprocal axes of the conventional cell."]}, "run_times": {"relaxation_and_ground_state": ["The learned potential PET-MAD, first guess at the structure, which DFT may not use (62 atoms): 71 s on 4 vCPUs (AMD EPYC).", "r²SCAN+rVV10 single point, 2 runs (62 atoms, 18 k-points, spin-polarised): 18 s each on 16 vCPUs.", "r²SCAN+rVV10 relaxation, 4 runs (62 atoms): from 14 s (24 k-points, 2 steps) to 32 s (18 k-points, 15 steps) on 16 vCPUs (AMD EPYC), summing to 81 s.", "r²SCAN+rVV10 single point with band energies, 3 runs (62 atoms, 24 k-points): from 10 s (bands at 30 k-points) to 25 s (bands at 91 k-points) on 16 vCPUs (AMD EPYC), summing to 57 s.", "Together these used 51 vCPU-minutes."]}}